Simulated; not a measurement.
{"formula": "EuGe3I8", "space_group": "P3m1", "property": "Mössbauer parameters", "of": {"nucleus": "151Eu"}, "method": {"name": "r²SCAN+rVV10", "program": "dft", "known_error": "In our tests its isomer shifts missed 26 measured ones by 1.3 mm/s on average, of a range of 14."}, "notes": ["The parameters are for atoms at rest. Velocities are for the γ ray of 21.54 keV. The coupling is eQVzz, for the ground level's tabulated quadrupole moment Q of +903 mb (Stone, IAEA, INDC(NDS)-0833, 2021).", "The isomer shift is against EuF₃, from the density at the nucleus by a straight line that is fitted to the measured shifts of 26 sites. It spreads the shifts of Eu(II) about half as widely again as they are measured. For Eu(III) it has held only in oxides and a fluoride. Beside Cl and Br, r²SCAN left that ion partly divalent, and its shift 4 mm/s too low. We haven't compared this nucleus's calculated couplings with measured ones.", "Spin–orbit coupling is left out, which can move the gradients at and beside Eu and I. In our tests it moved some heavy elements' by next to nothing, and Bi's in Bi₂Se₃ by over half.", "The gradients are those of the magnetic state, whose order, uneven filling of the orbitals or slight distortion can give a site a gradient or an asymmetry that the structure's symmetry forbids.", "The remaining notes are on the crystal's structure and ground state.", "r²SCAN can make the volume of a compound of divalent Eu 5% too small.", "r²SCAN puts europium's filled 4f states too high, so the real gap may be much wider than r²SCAN's.", "The ground state's two gaps alone don't show whether spin–orbit coupling has inverted the bands.", "With spin–orbit coupling a gap in r²SCAN+rVV10 is usually too narrow, unless the bands are inverted, so it needn't be nearer the real one than the gap without.", "r²SCAN+rVV10 can choose the wrong magnetic order, or give one to a crystal that really has none."], "caution": "The crystal's structure or ground state is in some doubt; see the notes after the results.", "structure": {"cell": {"a": 4.308, "c": 27.806}, "sites": [["Eu", "1a", 0, 0, 0], ["Ge", "1a", 0, 0, 0.2551], ["Ge", "1b", "1/3", "2/3", 0.5], ["Ge", "1b", "1/3", "2/3", 0.7443], ["I", "1a", 0, 0, 0.4385], ["I", "1a", 0, 0, 0.6828], ["I", "1b", "1/3", "2/3", 0.1936], ["I", "1b", "1/3", "2/3", 0.9287], ["I", "1c", "2/3", "1/3", 0.0713], ["I", "1c", "2/3", "1/3", 0.3166], ["I", "1c", "2/3", "1/3", 0.5616], ["I", "1c", "2/3", "1/3", 0.8058]], "relaxed_in": "r²SCAN+rVV10", "starting_structure": "a guess, made by putting other elements into another crystal's structure, and relaxing or resizing it with learned potentials"}, "values": {"sites": {"Eu": {"isomer_shift_mm_per_s": -12.2, "quadrupole_coupling_mm_per_s": -5.09, "Vzz_1e21_V_per_m2": -4.05, "asymmetry": 0, "Vzz_axis": "along c"}}}, "ground_state": {"method": "r²SCAN+rVV10", "program": "dft", "energy_above_hull_meV_per_atom": 18, "magnetic_order": "ferromagnetic", "kind_of_order_is_decided_in_this_method": false}, "notes_on_the_results": {"notes": ["No hyperfine field is given, since in our tests at Eu and Gd its contact part was 3 to 8 times the whole measured field.", "The remaining notes are on the crystal's structure and ground state.", "The magnetic order is undecided, since the lowest states are too close to rank with confidence."]}, "run_times": {"this_property": ["r²SCAN+rVV10 single point with electric field gradients (12 atoms, 162 k-points, spin-polarised): 1.9 min on 16 vCPUs (Intel Xeon)."]}}